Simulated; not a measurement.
{"formula": "NaYRuH6", "space_group": "F-43m", "property": "point defect", "of": {"defect": "Pr on Na's site"}, "method": {"name": "r²SCAN supercell at one k-point, searched from several starting structures in PBEsol, corrected for its size, and set against HSE06's band edges, with the 4f electrons of Pr held in the core, as many as Pr³⁺ has", "program": "VASP 6.6.1, with our DFT code for the band edges and the permittivity, and pydefect 0.10.1 for the correction", "known_error": "This sort of defect wasn't checked systematically, but donors' levels deeper than 0.1 eV were 0.4 eV from measured ones on average, and anion vacancies' 0.6 eV; any level at which the 4f shell of Pr gains or loses an electron is missing, and so is any charge that needs one; formation energies were 0.5 eV off for Schottky and Frenkel pairs, nearly all in halides, and a like calculation of neutral oxygen vacancies was 0.8 eV off."}, "notes": ["Only the nearest neighbours are listed, so longer bonds may be left out. In such a compound of Ru, HSE06's gap may be too wide as well as too narrow, and the levels' depths err with it. The edges' error also passes into the formation energies of charged states, and of those with a shallow or localised carrier.", "The remaining notes are on the crystal's structure and ground state.", "The gap in r²SCAN is typically 20 to 30% too narrow, by our tests."], "caution": "Some of these results are doubtful; see the notes after them.", "values": {"host_band_gap_eV": 3.95, "stable_charges": [2, 1, 0], "further_charges_may_be_stable": true, "transition_levels": [{"charges": "+2/+1", "above_valence_band_eV": null, "below_conduction_band_eV": null}, {"charges": "+1/0", "above_valence_band_eV": null, "below_conduction_band_eV": null}], "formation_energy_with_fermi_level_at_valence_band_top_eV": {"+2": -5.42, "+1": null, "0": null}, "formation_energy_with_fermi_level_in_mid_gap_eV": -1.47, "growth_for_these_energies": {"favours_the_defect": "most", "chemical_potentials_from_elements_at_0_K_eV": {"Pr": -0.74, "Na": -0.12}, "in_equilibrium_with": ["H₂ gas at 1000 K and 1 bar", "elemental Ru", "solid PrH₂ from the Materials Project", "solid YH₂ from the Materials Project"]}, "unpaired_electrons_outside_4f_shells": {"+2": 0, "+1": 1}}, "structure": {"cell": {"a": 6.994}, "sites": [["Na", "4a", 0, 0, 0], ["Y", "4b", 0.5, 0.5, 0.5], ["Ru", "4c", 0.25, 0.25, 0.25], ["H", "24g", 0.0075, 0.25, 0.25]], "relaxed_in": "r²SCAN", "starting_structure": "a calculated one, made by putting other elements into a structure from the Materials Project or the Crystallography Open Database and relaxing it with the learned potential PET-OMat"}, "ground_state": {"method": "r²SCAN", "program": "our DFT code", "energy_above_hull_meV_per_atom": 0, "magnetic_order": "none"}, "notes_on_the_results": {"notes": ["Charges from +2 to −4 were calculated, in a supercell of 72 atoms whose images lie 9.9 Å apart. There, at one mean-value k-point, away from Γ, VASP relaxed 30 defect structures with PBEsol, and then, with r²SCAN, the best at each charge that the defect held. A relaxation stops, often at its first step in the second functional, once it is predicted to gain under 4 meV more in the first or 8 meV in the second, and that gain is counted. One that runs out of steps may have up to 50 meV left. The size correction (after Kumagai and Oba) uses a static permittivity of 11.8.", "Aligned by the mean electrostatic potential, HSE06's valence-band top lies 0.69 eV below r²SCAN's, and its conduction-band bottom 0.35 eV above r²SCAN's, whose gap is 2.90 eV with the supercell's settings. Unless it is said below, a deep level stays put while those edges move, so its depth changes by that edge's shift.", "The level (+1/0) isn't given: a further electron may well be held like the one before it, but this method can't show how deeply. It isn't known whether the defect can turn negative. It isn't clear whether one of its orbitals shifts with a band edge from r²SCAN to HSE06, which leaves its level (+2/+1) unsettled.", "At a charge of +2, it has 12 H at 2.50 Å and 4 Ru at 3.00 Å, where Na had 12 H at 2.47 Å and 4 Ru at 3.03 Å. At a charge of +1, with one unpaired electron and 60% of the atoms' spin on four Ru and one Pr, it has 12 H at 2.48 to 2.51 Å and 4 Ru at 3.00 Å, where Na had 12 H at 2.47 Å and 4 Ru at 3.03 Å.", "At a charge of +1 the defect can capture a hole from the valence-band top, which frees 3.34 eV. Its luminescence isn't settled, since its level (+2/+1) turns on whether one of its orbitals moves with a band edge, which is in doubt, so these numbers are only for information. The atoms then move, by 0.5 amu^½ Å in mass-weighted distance, and give 0.23 eV to phonons, so the emission peaks at 3.11 eV. Of that relaxation, 0.20 eV is the correction for the cell's size, mostly for the ions' polarisation beyond it. The motion and its forces are only those within the cell. They relax too little within the cell for the phonons' energy to be told from noise, but by a classical estimate the band is 0.26 eV wide at half its height at 300 K. As it came, that energy is 128 meV, for a Huang–Rhys factor of 1.8, which is only for information. The two states' parabolas cross 10.4 eV up, which is the classical barrier to capture without light. Any error in HSE06's gap passes into these energies.", "The 4f electrons of Pr are held in the core, so any band edge, level or trapping that they would bring is left out. This method has missed carriers that trap themselves on low-spin Co in its oxides, so it may miss one on Ru here, and a level near a band edge may in truth be deeper.", "These further numbers aren't settled. By r²SCAN's own states, at +2, +1, 0, −1, −2, −3 and −4, (+1/0) lies 0.10 eV inside the conduction band. A carrier in a wide orbital is counted from its band edge there, and moves with it from r²SCAN to HSE06. The energy of so spread an electron depends on the cell. At its one k-point, the perfect crystal's lowest empty level lies 0.43 eV above the conduction-band bottom.", "These numbers aren't settled, and are only for information. With the Fermi level at the valence-band top, the formation energy came out at −2.08 eV at a charge of +1, 1.80 eV or less at 0 and 6.72 eV at −1. A bound isn't a run's energy, but that of the next charge with a weakly bound carrier added. Counted from the valence-band top, the runs put the level (+2/+1) at 3.34 eV.", "With the Fermi level at the valence-band top, the formation energy is 10.75 eV at a charge of −2, 15.78 eV at −3 and 21.07 eV at −4. By these runs those charges are never stable, and in a larger cell the defect may not keep them.", "H₂ is taken as no richer than at 1000 K and 1 bar, and all else is at 0 K. With the Fermi level less than 2.71 eV above the valence-band top its energy is below zero, so it would form until it had pushed the Fermi level back."]}, "run_times": {"this_property": ["Our DFT code, r²SCAN single point (9 atoms, 5×5×5 k-mesh): 5 s on 4 vCPUs (Intel Xeon).", "Our DFT code, HSE06 single point with band energies (9 atoms, 5×5×5 k-mesh, bands at 3 k-points): 11 s on 16 vCPUs (Intel Xeon).", "Our DFT code, r²SCAN single point with band energies (9 atoms, 6×6×6 k-mesh, bands at 4 k-points): 8 s on 4 vCPUs (Intel Xeon).", "Our DFT code, r²SCAN DFPT Γ-point phonons, permittivity and Born charges with their ground state (9 atoms, 6×6×6 k-mesh, further k-points of its own for the field's response): 20 s on 16 vCPUs (Intel Xeon).", "pydefect, finite-size charge corrections, 32 runs: 1 to 3 s each on 4 vCPUs (AMD EPYC), summing to 61 s.", "Its runs, timed or not, include those on the perfect crystal, and any on an element, but not those behind its hull of competing phases."]}}